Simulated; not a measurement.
{"formula": "HfPd4Au5", "space_group": "P-1", "property": "plasma frequency and Fermi velocity", "method": {"name": "r²SCAN", "program": "The DFT code and BoltzTraP2 26.3.1", "known_error": "In our tests on 28 metals, its plasma frequencies missed the measured ones by 13% in the median and were mostly too high, most of all in the magnets Fe and FeSn, at 1.7 and 2.6 times the measured."}, "notes": ["BoltzTraP2 interpolated the bands from 4820 irreducible k-points. The sums over the Fermi surface are at 300 K, without spin–orbit coupling. The plasma frequency is Drude's, unscreened. All electrons are taken to have one mean free path λ, which isn't calculated. Correlations that make electrons heavier are left out."], "values": {"plasma_frequency_eV": 4.26, "rms_fermi_velocity_1e5_m_per_s": 5.77, "resistivity_times_mean_free_path_1e-16_ohm_m2": 16.5, "lowest_plasma_frequency_eV": 3.6, "highest_plasma_frequency_eV": 5.17, "resistivity_times_mean_free_path_along_best_axis_1e-16_ohm_m2": 11.4, "resistivity_times_mean_free_path_along_worst_axis_1e-16_ohm_m2": 22.7}, "structure": {"cell": {"a": 4.903, "b": 5.766, "c": 6.4, "alpha": 76.32, "beta": 75.04, "gamma": 75.07}, "sites": [["Hf", "1a", 0, 0, 0], ["Pd", "2i", 0.1951, 0.2921, 0.6092], ["Pd", "2i", 0.3949, 0.1003, 0.1991], ["Au", "1c", 0, 0.5, 0], ["Au", "2i", 0.2048, 0.8008, 0.599], ["Au", "2i", 0.3973, 0.6065, 0.1998]], "relaxed_in": "r²SCAN", "starting_structure": "a calculated one from the Alexandria database"}, "ground_state": {"method": "r²SCAN", "program": "dft", "energy_above_hull_meV_per_atom": 37, "magnetic_order": "none"}, "notes_on_the_results": {"notes": ["The plasma frequency is 5.17 eV at 22° from [110], 3.86 at 21° from [1−10] and 3.60 at 18° from c, with a root mean square of 4.26. On their own k-mesh, these sums have 0.35 states per eV and atom at the Fermi level.", "The resistivity times λ is 11.4 × 10⁻¹⁶ Ω m² at 23° from a, 19.9 at 17° from [1−11] and 22.7 at 13° from [1−1−1], with a harmonic mean of 16.5."]}, "run_times": {"this_property": ["r²SCAN single point with band energies, 12 runs (10 atoms, 288 k-points): from 19 s (bands at 244 k-points) to 42 s (bands at 964 k-points) on 16 vCPUs, summing to 6.1 min.", "BoltzTraP2, band interpolation and Boltzmann transport, 3 runs (10 atoms, 5 bands): from 5 s (244 irreducible k-points) to 14 s (1,730 irreducible k-points) on 4 vCPUs (AMD EPYC), summing to 25 s.", "BoltzTraP2, band interpolation and Boltzmann transport (10 atoms, 5 bands, 4,820 irreducible k-points): 46 s on 32 vCPUs (Intel Xeon).", "Together these used 2.1 vCPU-hours."]}}